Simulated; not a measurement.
{"formula": "BaSi2", "space_group": "Pnma", "property": "lattice thermal conductivity", "of": {"temperature_K": 600}, "method": {"name": "the phonons' Boltzmann equation with three-phonon, four-phonon and isotope scattering, and wave-like tunnelling between branches, on forces from r²SCAN", "program": "The DFT code, phono3py 4.13 and FourPhonon 1.3, with our own scripts for the force constants", "known_error": "In our test of r²SCAN near 300 K on 7 crystals with such strongly damped phonons, it was typically a factor of 1.4 from the measured value, and mostly too low."}, "notes": ["The conductivity is a mean over directions, for the perfect lattice as it is at 0 K, whether or not that survives to this temperature.", "The force constants were fitted to the forces in 58 randomly displaced supercells, with Born charges found by perturbation theory with r²SCAN.", "The strongest bonds set the cubic forces' share, which says little of a loosely held atom.", "The carriers' medians are weighted by the heat that each mode carries, and that of the free path needn't be the product of the other two. These medians follow whichever modes still carry the heat, so more scattering can raise them.", "Branches are counted from the lowest at each wavevector.", "The phonons' mesh has 315 wavevectors, and a listed mode's share of the heat is that of all its equivalent wavevectors together. The modes nearest Γ also stand for the longer waves that the mesh misses, so their shares, and those of the lowest frequencies, depend on the mesh.", "Tunnelling between branches is in the conductivity, and is left out of the shares of the heat and of the medians.", "The grains' walls are taken to scatter every phonon. The values by axis within one grain have the bulk crystal's tunnelling.", "An element's sites are numbered in the order in which the structure lists them.", "Wavevectors q are in the reciprocal axes of the conventional cell."], "caution": "Some of these results are doubtful; see the notes after them.", "values": {"conductivity_W_per_m_K": 0.77, "conductivity_by_axis_W_per_m_K": {"a": 0.7, "b": 0.84, "c": 0.78}, "isotopically_pure_conductivity_W_per_m_K": 0.78, "conductivity_in_100_nm_grains_W_per_m_K": 0.63, "conductivity_by_axis_within_one_100_nm_grain_W_per_m_K": {"a": 0.57, "b": 0.68, "c": 0.62}, "frequency_below_which_heat_is_carried_in_100_nm_grains_cm-1": {"50%": 37, "90%": 82}, "percent_of_heat_by_the_lowest_three_branches_in_100_nm_grains": 72, "lattice_thermal_diffusivity_mm2_per_s": 0.56, "isochoric_heat_capacity_MJ_per_m3_K": 1.37, "heat_carriers": {"median_free_path_nm": 16, "median_speed_km_per_s": 2.2, "median_lifetime_ps": 7.4, "percent_of_heat_capacity_that_carries_half_the_heat": 0.47}, "frequency_below_which_heat_is_carried_cm-1": {"50%": 31, "90%": 69}, "percent_of_heat_by_frequency_cm-1": {"0 to 20": 24, "20 to 30": 17, "30 to 40": 26, "40 to 50": 12, "50 to 60": 7, "60 to 70": 3, "70 to 80": 2, "80 to 90": 4, "over 90": 5}, "percent_of_heat_by_branch": {"1": 24, "2": 26, "3": 28, "4": 4, "5": 4, "6": 1, "7 to 72": 13}, "modes_that_carry_the_most_heat": [{"branch": 3, "at": "q = (0, 1/9, 0)", "equivalent_wavevectors": 2, "frequency_cm-1": 23, "speed_km_per_s": 4.1, "lifetime_ps": 19, "percent_of_heat": 3.3}, {"branch": 3, "at": "q = (0, 0, 1/5)", "equivalent_wavevectors": 2, "frequency_cm-1": 24, "speed_km_per_s": 4.0, "lifetime_ps": 17, "percent_of_heat": 3.2}, {"branch": 3, "at": "q = (0, 1/9, 1/5)", "equivalent_wavevectors": 4, "frequency_cm-1": 32, "speed_km_per_s": 3.9, "lifetime_ps": 11, "percent_of_heat": 3.0}, {"branch": 3, "at": "q = (1/7, 1/9, 1/5)", "equivalent_wavevectors": 8, "frequency_cm-1": 38, "speed_km_per_s": 3.6, "lifetime_ps": 7.0, "percent_of_heat": 3.0}, {"branch": 3, "at": "q = (1/7, 1/9, 0)", "equivalent_wavevectors": 4, "frequency_cm-1": 31, "speed_km_per_s": 3.9, "lifetime_ps": 11, "percent_of_heat": 2.9}, {"branch": 3, "at": "q = (1/7, 0, 1/5)", "equivalent_wavevectors": 4, "frequency_cm-1": 31, "speed_km_per_s": 3.8, "lifetime_ps": 11, "percent_of_heat": 2.8}, {"branch": 3, "at": "q = (1/7, 0, 0)", "equivalent_wavevectors": 2, "frequency_cm-1": 19, "speed_km_per_s": 3.4, "lifetime_ps": 23, "percent_of_heat": 2.8}, {"branch": 2, "at": "q = (0, 1/9, 0)", "equivalent_wavevectors": 2, "frequency_cm-1": 14, "speed_km_per_s": 2.5, "lifetime_ps": 38, "percent_of_heat": 2.5}], "heat_capacity_weighted_anharmonic_linewidth_percent_of_frequency": 7.0, "that_linewidth_without_four_phonon_scattering_percent": 2.8, "cubic_forces_at_classical_thermal_displacements_percent_of_harmonic": 28, "four_phonon_percent_of_heat_carrying_phonons_scattering": 9, "tunnelling_percent_of_conductivity": 18}, "structure": {"cell": {"a": 9.019, "b": 6.762, "c": 11.604}, "sites": [["Ba", "4c", 0.0142, 0.25, 0.1922], ["Ba", "4c", 0.3418, 0.25, 0.9047], ["Si", "4c", 0.1981, 0.25, 0.4668], ["Si", "4c", 0.4141, 0.25, 0.5897], ["Si", "8d", 0.1948, 0.0733, 0.6446]], "relaxed_in": "r²SCAN", "starting_structure": "a measured one from the Crystallography Open Database"}, "measured": ["The measured thermal conductivity of the lattice is 1.6 W/(m K), at room temperature, on a polycrystal (quoted by Knoop, thesis, 2022).", "Defects scatter too, so a real sample's value tends to lie below a perfect crystal's."], "ground_state": {"method": "r²SCAN", "program": "dft", "energy_above_hull_meV_per_atom": 0, "magnetic_order": "none"}, "notes_on_the_results": {"notes": ["The conductivity would be 9% higher without four-phonon scattering, and unchanged in the relaxation-time approximation.", "Our own correction for the longest sound waves, which phono3py's mesh samples poorly, gives 14% of the conductivity.", "Tunnelling isn't calculated again for the mean values without four-phonon scattering, with one isotope of each element and in grains, but is held at 0.14 W/(m K).", "By the fitted force constants, the lowest optical mode at Γ is 54 cm⁻¹, moving the atoms mostly along b, with 84% of its kinetic energy on Ba (75% on Ba1) and 16% on Si; and the lowest mode of the waves that double the cell, at q = (0, 0, 1/2), is 33 cm⁻¹, moving the atoms mostly along b, with 75% of its kinetic energy on Ba (40% on Ba1 and 35% on Ba2) and 25% on Si (13% on Si3). Under 40 cm⁻¹ the fit can be off by tens of cm⁻¹, and can hide a weak instability.", "At 600 K its phonons are strongly damped. Heat then also shifts their frequencies, which is left out, and can change the value by a third or more.", "A separate calculation of its harmonic spectrum, by frozen waves, found no imaginary mode at its own wavevectors.", "The remaining notes are on the crystal's structure and ground state.", "The crystal's relaxation moved far from the starting structure.", "At its size, the gap in r²SCAN is typically 20 to 40% too narrow, by our tests, and can be under half the real one."]}, "run_times": {"this_property": ["Drawing of randomly displaced supercells: 2 s on 4 vCPUs (Intel Xeon).", "r²SCAN single point, 60 runs: from 18 s (72 atoms, 4 k-points) to 2.5 min (120 atoms, 4 k-points) on 4 vCPUs, summing to 72 min.", "r²SCAN single point (96 atoms, 4 k-points): 3 s on one H100 GPU.", "r²SCAN single point (96 atoms, 4 k-points): 22 s on 16 vCPUs (Intel Xeon).", "r²SCAN DFPT permittivity and Born charges with their ground state (24 atoms, 36 k-points, further k-points of its own for the field's response): 77 s on 16 vCPUs (AMD EPYC).", "phono3py and FourPhonon, phonon Boltzmann transport with three-phonon scattering and randomly sampled four-phonon processes, after a fit of force constants to given forces (24 atoms, 315 three-phonon q-points): 5.2 min on 16 vCPUs (AMD EPYC).", "Together these used 6.6 vCPU-hours and 3 s of an H100."]}}